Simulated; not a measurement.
{"material": "amorphous Zn₆₉In₃₁ oxide", "family": "amorphous oxide semiconductors", "design": {"base": "Zn", "second": "In", "second_percent": 31, "third": null, "third_percent": 0, "fourth": null, "fourth_percent": 0}, "nominal_atomic_percent": {"In": 14.39, "O": 53.6, "Zn": 32.02}, "method": "One cell of this glass, which learned potentials quenched from the melt and DFT then relaxed. One cell's values scatter about the glass's. Springs kept the hot anions from pairing. So fast a quench leaves more disorder than a real glass has, and the composition may really crystallise or unmix. VASP then calculated the cells in r²SCAN+rVV10 at one k-point, without spin. A cell counts as relaxed if no force is over 0.15 eV/Å. A learned potential proposes how the ions follow a strain or a field, and directions in which it slides are pinned. That can leave one cell's modulus a fifth too high. The moduli are Voigt's averages, an upper bound. Neighbours are counted within 1.32 times the cation's usual distance to its three nearest anions, and their means are over the cations. The mean bond length averages each kind of bond's median. The formation energy is from the elements' crystals and molecules, whose runs had their own cutoff and k-meshes, with no correction. The electrons' responses are plain r²SCAN's. The spectrum is of independent electrons on a finer mesh, with the empty bands raised by HSE06's shift. Tauc's line is fitted where α is 30,000 to 200,000 per cm, and no gap is given where it ends well below the cells' lowest transitions. The index is at 633 nm, from ε∞ in a finite field, with that spectrum's dispersion.", "check_against_measurements": {"summary": "Against measurements on dense films and bulk glasses of oxides and oxynitrides, this method's mean error, and its root-mean-square error in a change, were: density 1% low and 5% (45 cases); Young's modulus 18% low and 21% (29 cases); index 1% high and 3% (34 cases); dielectric constant κ 3% low and 37% (76 cases); Tauc gap 13% low and 23% (31 cases, and 1 with no value). Over amorphous materials of all sorts, they were 1% high and 2% for 50 bond lengths, and 1% high and 13% for 53 coordination numbers. No formation energy or thermal conductivity was compared.", "properties": {"density": {"bar": "met", "least_change_taken_as_resolved": "12%"}, "Young's modulus": {"bar": "missed, with an error in a change of 21% (23% among films), against a bar of 11% and 64% for predicting no change", "least_change_taken_as_resolved": "26%"}, "refractive index": {"bar": "missed, with an error in a change of 4.1% among films, against a bar of 3.5% and 19% for predicting no change", "least_change_taken_as_resolved": "7%"}, "dielectric constant κ": {"bar": "missed, with an error in a change of 37% (45% among films), against a bar of 15% and 90% for predicting no change", "least_change_taken_as_resolved": "57%"}, "mean bond length": {"bar": "missed, with an error in a change of 2.7% among films, against a bar of 2% and 22% for predicting no change", "least_change_taken_as_resolved": "4%"}, "mean coordination number": {"bar": "missed, with an error in a change of 13% (15% among films), against a bar of 10% and 69% for predicting no change", "least_change_taken_as_resolved": "17%"}}}, "atoms_in_the_cell": {"In": 14, "O": 52, "Zn": 31}, "density_g_per_cm3": 6.158, "youngs_modulus_gpa": 85.145, "mean_coordination": 4.533, "mean_bond_length_angstrom": 2.044, "formation_energy_ev_per_atom": -1.595, "bulk_modulus_gpa": 93.605, "shear_modulus_gpa": 31.573, "failures": [], "structure_from_the_learned_potential": {"cubic_cell_side_angstrom": 10.692, "positions_angstrom": {"In": [[8.925, 7.442, 7.432], [3.682, 7.497, 9.921], [5.545, 8.556, 6.816], [7.642, 3.159, 4.478], [1.805, 8.474, 2.708], [0.95, 10.527, 0.223], [5.575, 2.439, 1.599], [9.682, 2.754, 1.688], [4.459, 6.014, 2.196], [1.771, 4.598, 0.4], [10.588, 5.436, 3.586], [4.753, 0.814, 4.748], [2.72, 6.212, 5.453], [8.235, 2.086, 9.534]], "O": [[2.136, 6.73, 7.452], [5.726, 2.501, 3.684], [3.849, 8.068, 2.653], [0.901, 9.953, 4.019], [6.914, 8.118, 5.199], [9.329, 10.24, 6.389], [1.257, 9.83, 7.025], [6.944, 0.48, 8.946], [5.845, 4.498, 1.26], [3.002, 6.222, 0.75], [0.178, 1.096, 1.911], [9.867, 0.505, 9.655], [5.532, 10.306, 3.179], [3.322, 3.131, 1.096], [7.301, 4.168, 9.215], [3.858, 1.29, 6.578], [1.863, 4.071, 9.054], [6.998, 7.705, 8.089], [9.075, 6.731, 2.927], [7.676, 1.807, 1.157], [9.651, 8.547, 9.03], [2.786, 2.011, 4.157], [1.883, 8.664, 9.827], [4.901, 0.767, 0.496], [9.254, 1.887, 4.485], [0.247, 5.885, 10.381], [4.266, 9.102, 8.385], [9.661, 5.561, 8.025], [7.834, 6.374, 0.106], [6.11, 10.586, 6.14], [3.321, 4.314, 6.31], [6.194, 2.982, 6.188], [7.898, 9.379, 0.872], [8.454, 9.929, 3.448], [4.74, 5.788, 9.114], [8.089, 4.947, 5.606], [6.317, 6.893, 2.613], [4.7, 2.768, 8.969], [0.839, 2.029, 7.023], [0.175, 8.761, 1.334], [8.907, 2.745, 7.518], [1.44, 6.822, 3.895], [1.932, 1.082, 9.483], [3.755, 4.885, 3.789], [8.641, 4.128, 2.839], [9.881, 3.244, 10.319], [2.493, 10.322, 1.693], [9.83, 7.445, 5.633], [4.158, 7.75, 5.489], [5.173, 8.628, 0.183], [0.598, 4.442, 5.289], [0.809, 4.055, 2.22]], "Zn": [[9.988, 0.347, 3.552], [4.364, 9.806, 1.633], [9.756, 1.465, 6.319], [3.499, 1.838, 10.266], [7.354, 4.045, 7.3], [5.607, 1.487, 7.519], [6.624, 6.291, 9.286], [1.831, 0.79, 3.077], [5.501, 4.149, 10.077], [0.573, 2.519, 8.942], [8.155, 6.773, 4.664], [9.857, 4.329, 6.522], [7.254, 0.067, 2.126], [2.373, 8.587, 7.849], [7.626, 5.507, 1.902], [10.367, 10.165, 8.081], [3.629, 4.274, 8.184], [9.165, 8.533, 2.234], [4.749, 3.78, 5.111], [0.151, 9.065, 5.54], [8.313, 9.827, 9.759], [7.749, 9.928, 5.277], [0.89, 5.712, 8.428], [6.759, 7.85, 0.948], [0.21, 7.754, 10.354], [5.401, 10.203, 9.68], [2.633, 3.496, 2.909], [1.922, 2.996, 5.74], [5.375, 8.246, 3.92], [2.304, 0.724, 7.47], [9.149, 5.115, 9.94]]}}, "structure_relaxed_by_dft": {"cubic_cell_side_angstrom": 10.64, "positions_angstrom": {"In": [[8.843, 7.39, 7.3], [3.622, 7.466, 9.858], [5.508, 8.584, 6.814], [7.614, 3.121, 4.491], [1.798, 8.411, 2.648], [0.91, 10.459, 0.195], [5.521, 2.453, 1.606], [9.641, 2.742, 1.719], [4.441, 5.997, 2.176], [1.73, 4.557, 0.42], [10.521, 5.445, 3.627], [4.711, 0.825, 4.723], [2.7, 6.174, 5.443], [8.205, 2.025, 9.513]], "O": [[2.153, 6.67, 7.455], [5.707, 2.49, 3.681], [3.838, 8.017, 2.647], [0.923, 9.89, 3.964], [6.893, 8.051, 5.257], [9.294, 10.14, 6.33], [1.27, 9.788, 6.927], [6.885, 0.478, 8.873], [5.806, 4.503, 1.265], [2.96, 6.192, 0.743], [0.181, 1.077, 1.879], [9.789, 0.448, 9.588], [5.498, 10.248, 3.178], [3.299, 3.118, 1.124], [7.309, 4.111, 9.209], [3.841, 1.321, 6.561], [1.85, 4.048, 9.024], [7.006, 7.874, 8.14], [9.042, 6.693, 2.856], [7.62, 1.829, 1.149], [9.632, 8.454, 8.901], [2.789, 1.98, 4.131], [1.841, 8.625, 9.748], [4.885, 0.772, 0.514], [9.255, 1.881, 4.439], [0.205, 5.828, 10.359], [4.215, 9.117, 8.362], [9.585, 5.532, 7.969], [7.781, 6.368, 0.119], [6.085, 10.561, 6.088], [3.328, 4.3, 6.289], [6.181, 2.995, 6.185], [7.845, 9.345, 0.814], [8.39, 9.875, 3.402], [4.742, 5.805, 9.047], [8.066, 4.928, 5.579], [6.307, 6.844, 2.693], [4.687, 2.774, 8.957], [0.829, 2.015, 6.986], [0.166, 8.707, 1.304], [8.87, 2.701, 7.478], [1.452, 6.796, 3.875], [1.912, 1.073, 9.437], [3.756, 4.891, 3.786], [8.587, 4.099, 2.857], [9.853, 3.198, 10.294], [2.484, 10.254, 1.632], [9.803, 7.341, 5.526], [4.107, 7.751, 5.518], [5.147, 8.543, 0.177], [0.653, 4.439, 5.288], [0.792, 4.045, 2.255]], "Zn": [[9.952, 0.312, 3.527], [4.353, 9.748, 1.624], [9.718, 1.415, 6.282], [3.467, 1.837, 10.226], [7.35, 4.057, 7.295], [5.594, 1.5, 7.499], [6.569, 6.415, 9.275], [1.847, 0.789, 3.012], [5.521, 4.172, 10.017], [0.553, 2.506, 8.897], [8.042, 6.708, 4.551], [9.851, 4.254, 6.51], [7.212, 0.086, 2.07], [2.367, 8.542, 7.757], [7.599, 5.447, 1.879], [10.35, 10.09, 8.019], [3.613, 4.257, 8.158], [9.109, 8.495, 2.184], [4.76, 3.789, 5.096], [0.169, 8.971, 5.461], [8.196, 9.64, 9.585], [7.709, 9.88, 5.228], [0.86, 5.69, 8.405], [6.714, 7.827, 1.039], [0.169, 7.693, 10.277], [5.362, 10.166, 9.659], [2.602, 3.515, 2.943], [1.958, 2.959, 5.735], [5.334, 8.217, 3.947], [2.31, 0.716, 7.457], [9.068, 5.062, 9.883]]}}, "run_times": ["melt and quench on the learned potential PET-MAD-S 1.6 (with VASP's single points, to correct its pressure), 6 runs (97 to 99 atoms): 1,999 to 3,790 s each on 16 vCPUs (AMD EPYC).", "r²SCAN+rVV10 relaxation in VASP, 6 runs (97 to 99 atoms): 729 to 2,928 s each on 16 vCPUs (AMD EPYC).", "r²SCAN response to a field in VASP, 4 runs (97 to 99 atoms): 3,373 to 4,382 s each on 16 vCPUs (AMD EPYC).", "r²SCAN+rVV10 force constants in VASP, 4 runs (97 to 99 atoms): 1,237 to 2,316 s each on 16 vCPUs (AMD EPYC, Intel Xeon).", "r²SCAN+rVV10 elastic constants in VASP, 6 runs (97 to 99 atoms): 2,177 to 11,399 s each on 16 vCPUs (AMD EPYC, Intel Xeon).", "HSE06 levels in VASP, 4 runs (97 to 99 atoms): 219 to 386 s each on 16 vCPUs (AMD EPYC, Intel Xeon).", "r²SCAN optical spectrum in VASP, 4 runs (97 to 99 atoms): 2,110 to 4,948 s each on 16 vCPUs (AMD EPYC).", "r²SCAN response to a field in VASP (again, by damped steps, as the Born charges had missed their sum rule) (97 atoms): 2,986 s on 16 vCPUs (Intel Xeon)."]}